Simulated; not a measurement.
{"material": "amorphous Ta₃₉Nb₃₁Hf₁₈Ge₁₂ oxide", "nominal_atomic_percent": {"Ge": 3.58, "Hf": 5.37, "Nb": 9.25, "O": 70.15, "Ta": 11.64}, "how_its_cells_were_made": "The learned potential PET-MAD-S 1.6 cooled 6 melts of about 100 atoms (starting temperature 4000 to 4400 K) at 87 to 97 K/ps, with its pressure corrected to DFT's, to 45% of their starting temperature, and then to 300 K in a few ps. VASP, in r²SCAN+rVV10 without spin, then relaxed each glass's atoms and volume at 0 K. Springs kept the hot anions from pairing. So fast a quench leaves more disorder than a real glass has, and the composition may really crystallise or unmix.", "cell": "Number 6 of 6. One cell's values scatter about the glass's.", "atoms_in_the_cell": {"Ge": 3, "Hf": 5, "Nb": 10, "O": 71, "Ta": 12}, "structure": {"method": "A learned potential's quench, last relaxed in r²SCAN+rVV10 by our DFT code.", "cubic_cell_side_angstrom": 11.393, "positions_angstrom": {"Ge": [[0.31, 7.2, 4.74], [9.49, 0.81, 4.03], [1.26, 5.81, 0.41]], "Hf": [[1.71, 8.79, 10.66], [6.33, 3.03, 2.34], [8.04, 10.94, 7.02], [10.52, 2.28, 7.05], [11.12, 3.91, 3.94]], "Nb": [[9.37, 4.82, 1.52], [2.64, 5.64, 8.59], [3.94, 5.3, 2.76], [0.56, 11.37, 8.76], [2.39, 8.53, 2.77], [9.76, 7.63, 0.04], [5.28, 8.87, 7.25], [2.55, 2.49, 1.91], [5.25, 7.01, 10.08], [8.2, 4.5, 9.42]], "O": [[9.01, 5.32, 10.91], [1.69, 7.74, 1.22], [1.96, 6.56, 10.32], [10.71, 3.65, 1.95], [4.7, 1.65, 9.32], [10.43, 8.11, 3.91], [4.13, 10.22, 8.25], [11.08, 7.05, 6.35], [5.67, 3.19, 0.3], [1.8, 8.07, 4.54], [11.23, 4.06, 6.15], [5.77, 7.68, 0.35], [0.85, 1.71, 0.53], [6.44, 9.69, 1.62], [5.47, 10.8, 10.82], [4.02, 7.22, 8.51], [1.32, 9.7, 8.86], [3.13, 2.68, 11.38], [10.23, 2.19, 4.89], [8.39, 8.29, 10.34], [4.38, 5.32, 10.3], [3.51, 4.98, 4.59], [8.81, 5.35, 6.08], [0.58, 5.69, 3.97], [8.85, 9.3, 7.72], [3.75, 8.26, 10.76], [4.34, 7.91, 5.96], [2.15, 0.84, 9.48], [1.18, 9.97, 2.76], [6.45, 3.75, 9.16], [5.96, 5.68, 5.57], [0.12, 2.22, 8.93], [2.47, 5.0, 1.47], [0.63, 5.35, 8.45], [7.04, 3.7, 4.11], [5.68, 5.1, 2.32], [6.91, 6.17, 9.39], [6.12, 8.61, 9.1], [8.33, 10.1, 3.17], [2.33, 6.25, 6.85], [3.07, 10.46, 11.18], [9.8, 8.98, 1.29], [0.23, 0.5, 7.04], [9.23, 6.37, 8.48], [10.62, 0.44, 2.71], [7.99, 3.65, 1.43], [5.92, 1.03, 1.96], [8.57, 2.72, 10.17], [3.83, 9.62, 2.22], [9.51, 3.9, 8.09], [3.8, 7.1, 2.87], [2.47, 0.69, 2.2], [6.8, 7.68, 6.98], [10.26, 11.32, 9.63], [2.7, 3.72, 9.19], [4.22, 4.81, 7.57], [4.15, 3.08, 2.65], [7.69, 7.23, 3.99], [7.29, 11.38, 8.95], [8.09, 1.3, 3.12], [11.02, 6.18, 0.97], [1.41, 3.02, 3.27], [8.94, 1.32, 7.71], [0.73, 4.27, 11.01], [0.56, 10.31, 0.14], [9.31, 5.0, 3.5], [8.69, 6.79, 1.65], [8.28, 0.3, 0.26], [11.22, 8.01, 10.41], [6.23, 10.28, 6.47], [9.11, 11.21, 5.39]], "Ta": [[7.64, 5.4, 4.7], [4.01, 11.34, 9.7], [0.7, 0.01, 1.6], [8.61, 0.87, 9.85], [4.82, 9.42, 0.59], [7.95, 7.83, 8.51], [4.83, 3.4, 10.13], [10.58, 5.5, 7.31], [1.4, 2.73, 10.28], [4.16, 5.94, 6.08], [8.86, 8.3, 2.96], [7.38, 11.3, 1.86]]}}, "density": {"method": "The volume that VASP's r²SCAN+rVV10 gave after the learned potential's quench.", "known_error": "It was 4% from the measured density (root mean square) in 45 oxide glasses and dense films.", "g_per_cm3": 6.0}, "thermal_conductivity": {"method": "Calculated by the harmonic theory of Allen and Feldman, in r²SCAN+rVV10 without spin, by our plane-wave PAW DFT code. That relaxed the cell's atoms again at its volume, to 0.003 eV/Å, and found its force constants by perturbation theory, at 500 eV and Γ. They were interpolated to 4×4×4 wavevectors, with the long-ranged forces of the Born charges. A mode's diffusivity sums its couplings to the others by the heat flux, and we gave that sum's delta function a Gaussian's standard deviation of 1.1 meV, which is four spacings of the lower half of the modes. The modes have Bose–Einstein statistics, and the structure is frozen at every temperature. Anharmonicity, the long free paths of sound waves, any electrons' heat and a film's interfaces are left out.", "known_error": "It usually reads low, and it failed its check on films. For about 55 bulk oxide glasses at room temperature, it gave a median 0.8 of the measured value, and 0.65 to 1.1 for eight in ten. About a quarter of those were measured as diffusivities, which we multiplied by our own heat capacities. For 19 oxide and nitride films the median was 0.8 too, but that range was 0.5 to 1.6, and it predicted the changes between one laboratory's films no better than assuming none. In–Zn and In–Ga–Zn oxides read 0.45 to 0.75, and no oxide of Hf or Zr could be checked. Other temperatures are nearly unchecked, and the cold values can be much lower still, as Si₃N₄'s was at 100 K.", "cautions": ["Some of these results are doubtful; see the notes after them."], "at_300_k_w_per_m_k": 0.613, "along_x_y_and_z_at_300_k_w_per_m_k": [0.619, 0.659, 0.559], "by_temperature_w_per_m_k": {"100 K": 0.332, "150 K": 0.437, "200 K": 0.513, "250 K": 0.57, "300 K": 0.613, "400 K": 0.67, "500 K": 0.704, "600 K": 0.726}, "notes_on_the_results": {"cautions": ["In this cell, some interpolated modes away from Γ are imaginary, and are left out."]}}, "dielectric_response": {"method": "Perturbation theory in r²SCAN+rVV10 by our DFT code, on a shifted 2×2×2 mesh, with the ions' part from the harmonic modes at Γ. One soft mode can dominate that part in a cell.", "known_error": "These weren't themselves checked against measurements. In 356 oxide cells both constants were a median 2% above those of a method in VASP, whose static constant erred by about 25% against measured oxides. That one was 1.6 to 1.8 times too high for five of nine films with much La or Zr, and only 0.4 to 0.6 of the four highest measured constants, those of Nb₂O₅, SrTa₂O₆, LaLuO₃ and a bismuth borate.", "electronic_dielectric_constant": 3.96, "static_dielectric_constant": 15.5, "mean_born_charges_e": {"Ge": 4.27, "Hf": 5.29, "Nb": 5.55, "O": -2.32, "Ta": 5.82}}, "run_times": ["r²SCAN+rVV10 relaxation, perturbation theory with a field and Allen–Feldman sums in our DFT code (101 atoms): 835 s on 16 vCPUs (AMD EPYC)."]}